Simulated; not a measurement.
{"formula": "Rb4CrS4", "space_group": "P4_2/nmc", "property": "magnetic ground state among collinear orders", "method": {"name": "r²SCAN+rVV10", "program": "dft", "known_error": "On insulators without a U in our tests, it told rightly whether a magnet has a net moment or is an antiferromagnet in 124 of 135, missed measured ordered moments by 0.4 μB on average, and gave an order to 9 of 22 that really have none. Its competing phases and elements may have used any of our builds. Put on one zero, their energies agreed within 0.13 meV per atom in nine of ten, but about one magnetic run in fifty ended in another state."}, "notes": ["The moments are spins alone, and a site's is that within a sphere whose radius is about 0.4 of its atom's shortest bond.", "Without a U, the gap in r²SCAN+rVV10 of a compound with moments on an open d shell can be several times too narrow."], "caution": "Some of these results are doubtful; see the notes after them.", "values": {"magnetic_order": "ferromagnetic", "kind_of_order_is_decided_in_this_method": false, "net_moment_μB_per_formula_unit": 2.0, "magnetisation_T": 0.082, "site_moments_μB": {"Cr": 1.82}, "list_of_orders": [{"order": "parallel spins", "energy_meV_per_magnetic_atom": 0}, {"order": "spins opposed in none of the Cr–Cr pairs at 6.93 Å and half at 7.28 Å", "energy_meV_per_magnetic_atom": 0.3}, {"order": "spins opposed in all of the Cr–Cr pairs at 6.93 Å and half at 7.28 Å", "energy_meV_per_magnetic_atom": 0.3}, {"order": "spins opposed in none of the Cr–Cr pairs at 6.93 Å and all at 7.28 Å", "energy_meV_per_magnetic_atom": 0.6}]}, "structure": {"origin_choice": 2, "cell": {"a": 9.049, "c": 6.933}, "sites": [["Rb", "8g", 0.25, 0.0292, 0.6021], ["Cr", "2a", 0.75, 0.25, 0.75], ["S", "8g", 0.25, 0.5479, 0.0744]], "relaxed_in": "r²SCAN+rVV10", "starting_structure": "a calculated one from the Alexandria database"}, "ground_state": {"method": "r²SCAN+rVV10", "program": "dft", "energy_above_hull_meV_per_atom": 16}, "notes_on_the_results": {"notes": ["By their coarse meshes of k-points, the list's energies can be several meV off.", "The lowest orders that were compared lie within 1 meV per magnetic atom of each other, so in this method the crystal would order only below about 10 K, if at all, unless other pairs of spins couple more strongly.", "The crystal lies 16 meV per atom above another structure of this formula, one built by analogy with a form of Rb₄SnS₄, in space group P-43n.", "The magnetic order is undecided, since the lowest states are too close to rank with confidence. One of them has opposed spins and no net moment, and the values are for another.", "This is the lowest state found from five collinear starts. The list's distances and energies, per Cr, are from rougher runs with fewer k-points, on the structure relaxed from parallel spins. With the full k-points, and relaxed only where that promised a gain, the best other state lies 0.2 meV per Cr higher. The gap depends on the order: in r²SCAN+rVV10 and on the same k-points, another state, with opposed spins and no net moment, has a gap that is 0.16 eV wider. The list leaves out the state without moments, which lies at +1362."]}}